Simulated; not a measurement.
{"formula": "C20H18Br4Cl2I2N2O2", "space_group": "P-1", "property": "band gap", "method": {"name": "HSE06, without phonons or spin–orbit coupling, but for the values that name the coupling", "program": "dft", "known_error": ""}, "notes": ["The change that spin–orbit coupling makes to the gap is from HSE06 made self-consistent with it."], "values": {"band_gap_eV": 1.73, "gap_type": "direct", "valence_top_at": "Γ", "conduction_bottom_at": "Γ", "least_direct_gap_eV": 1.73, "band_gap_with_spin_orbit_eV": 1.48, "gap_type_with_spin_orbit": "indirect, but nearly direct", "least_direct_gap_with_spin_orbit_eV": 1.5}, "structure": {"cell": {"a": 8.352, "b": 8.985, "c": 9.19, "alpha": 107.67, "beta": 93.3, "gamma": 95.72}, "sites": [["C", "2i", 0.0397, 0.3874, 0.2902], ["C", "2i", 0.1077, 0.8787, 0.7828], ["C", "2i", 0.1313, 0.203, 0.3997], ["C", "2i", 0.164, 0.5, 0.3721], ["C", "2i", 0.2405, 0.9011, 0.6832], ["C", "2i", 0.2607, 0.3108, 0.4792], ["C", "2i", 0.2762, 0.4623, 0.4681], ["C", "2i", 0.3385, 0.4221, 0.9586], ["C", "2i", 0.3936, 0.556, 0.9036], ["C", "2i", 0.4402, 0.3641, 0.0405], ["H", "2i", 0.0514, 0.5913, 0.7869], ["H", "2i", 0.052, 0.9862, 0.829], ["H", "2i", 0.1146, 0.0829, 0.402], ["H", "2i", 0.1523, 0.8403, 0.8777], ["H", "2i", 0.1749, 0.6154, 0.3562], ["H", "2i", 0.1951, 0.9313, 0.5833], ["H", "2i", 0.2997, 0.7951, 0.6443], ["H", "2i", 0.3319, 0.9963, 0.7503], ["H", "2i", 0.3751, 0.5482, 0.5328], ["O", "2i", 0.3113, 0.5911, 0.808], ["N", "2i", 0.0251, 0.2431, 0.3065], ["I", "2i", 0.2728, 0.8406, 0.2043], ["Br", "2i", 0.1228, 0.3311, 0.8938], ["Br", "2i", 0.383, 0.1846, 0.1001], ["Cl", "2i", 0.4054, 0.2509, 0.5822]], "relaxed_in": "r²SCAN+rVV10", "starting_structure": "a measured one from the Crystallography Open Database"}, "ground_state": {"method": "r²SCAN+rVV10", "program": "dft", "energy_above_hull_meV_per_atom": 277, "band_gap_eV": 1.09, "band_gap_with_spin_orbit_eV": 0.9, "magnetic_order": "none"}, "notes_on_the_results": {"notes": ["The remaining notes are on the crystal's structure and ground state.", "Its volume ends 6% smaller than in the measured structure from which it began. The calculation leaves out thermal and zero-point expansion."]}, "run_times": {"this_property": ["HSE06 single point with band energies, 2 runs (50 atoms): 30 s (8 k-points, bands at 1 k-point) and 33 s (18 k-points, bands at 7 k-points) on 32 vCPUs (Intel Xeon).", "HSE06+SOC single point with band energies (50 atoms, 8 k-points, bands at 1 k-point): 3.2 min on 32 vCPUs (Intel Xeon).", "Together these used 2.3 vCPU-hours."]}}